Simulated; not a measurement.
{"formula": "LaTa3O9", "space_group": "C2/m", "property": "point defect", "of": {"defect": "Mn on Ta's site", "site": ["Ta", "4i", 0.2473, 0, 0.734]}, "method": {"name": "r²SCAN supercell at one k-point, searched from several starting structures in PBEsol, corrected for its size, and set against HSE06's band edges", "program": "VASP 6.6.1, with our DFT code for the band edges and the permittivity, and pydefect 0.10.1 for the correction", "known_error": "Twenty-nine levels of Ti to Cu, nearly all in tetrahedral semiconductors, were 0.2 eV from measured ones on average, but both in gaps of over 3.5 eV were 0.8 too high; formation energies were 0.5 eV off for Schottky and Frenkel pairs, nearly all in halides, and a like calculation of neutral oxygen vacancies was 0.8 eV off."}, "notes": ["The band edges are HSE06's, by our DFT code, 3.8 eV apart. Aligned by the mean electrostatic potential, HSE06's valence-band top lies 0.70 eV below r²SCAN's, and its conduction-band bottom 0.26 eV above r²SCAN's, whose gap is 2.83 eV with the supercell's settings. These values leave out spin–orbit coupling, which narrows the ground state's gap by 0.05 eV. Unless it is said below, a deep level stays put while those edges move, so its depth changes by that edge's shift.", "Only the nearest neighbours are listed, so longer bonds may be left out.", "The remaining notes are on the crystal's structure and ground state.", "The gap in r²SCAN is typically 20 to 30% too narrow, by our tests."], "caution": "Some of these results are doubtful; see the notes after them.", "values": {"stable_charges": null, "transition_levels": null, "formation_energy_with_fermi_level_at_valence_band_top_eV": null, "formation_energy_with_fermi_level_in_mid_gap_eV": null}, "structure": {"cell": {"a": 16.651, "b": 5.541, "c": 9.689, "beta": 125.02}, "sites": [["La", "4i", 0.1681, 0, 0.0008], ["Ta", "4i", 0.0846, 0, 0.2518], ["Ta", "4i", 0.2473, 0, 0.734], ["Ta", "4i", 0.424, 0, 0.26], ["O", "2a", 0, 0, 0], ["O", "2d", 0, 0.5, 0.5], ["O", "4i", 0.1656, 0, 0.4963], ["O", "4i", 0.3248, 0, 0.0004], ["O", "8j", 0.0091, 0.2406, 0.7673], ["O", "8j", 0.165, 0.2412, 0.233], ["O", "8j", 0.1734, 0.2495, 0.7703]], "relaxed_in": "r²SCAN", "starting_structure": "a calculated one from the Materials Project"}, "ground_state": {"method": "r²SCAN", "program": "our DFT code", "energy_above_hull_meV_per_atom": 16, "magnetic_order": "none"}, "notes_on_the_results": {"notes": ["Charges from +2 to −4 were calculated, in a supercell of 78 atoms whose images lie 9.7 Å apart. There, at one mean-value k-point, away from Γ, VASP relaxed 43 defect structures with PBEsol, and then, with r²SCAN, the best at each charge that the defect held. A relaxation stops, often at its first step in the second functional, once it is predicted to gain under 4 meV more in the first or 8 meV in the second, and that gain is counted. One that runs out of steps may have up to 50 meV left. The size correction (after Kumagai and Oba) uses a static permittivity of 58 to 131 by axis. Of two sites it is on the one that is lowest at a charge of +2, by 0.38 eV in PBEsol. Its other charges were started only there, and on another site its levels may differ.", "The defect's levels aren't settled, since at a charge of −1 a run didn't finish or didn't settle.", "The study goes on without counting those runs of the defect, so none of the numbers below is settled. As the Fermi level rises through the gap, the defect's charge goes from +2 to +1, then −1, then −2, then −3. (+2/+1) lies 0.43 eV above the valence-band top and 3.36 eV below the conduction-band bottom. (+1/−1) lies 0.76 eV above the valence-band top and 3.03 eV below the conduction-band bottom. It takes more than one electron at once (negative U), and there the charge 0 lies 0.31 eV higher. (−1/−2) lies 2.67 eV above the valence-band top and 1.12 eV below the conduction-band bottom. (−2/−3) lies 3.08 eV above the valence-band top and 0.71 eV below the conduction-band bottom. But one of the defect's orbitals is on the border between those that move with their band edge and those that don't, which leaves its level (+2/+1) unsettled.", "At a charge of +2, it has 6 O at 1.64 to 2.16 Å, where Ta had 6 O at 1.89 to 2.12 Å, and lies 0.3 Å off the site. At a charge of +1, with three unpaired electrons and 59% of the atoms' spin on one Mn, it has 6 O at 1.85 to 1.91 Å, where Ta had 6 O at 1.89 to 2.12 Å. At a charge of −1, with three unpaired electrons and 95% of the atoms' spin on one Mn, it has 6 O at 1.87 to 1.96 Å, where Ta had 6 O at 1.89 to 2.12 Å. At a charge of −2, with four unpaired electrons and 92% of the atoms' spin on one Mn, it has 6 O at 1.88 to 2.09 Å, where Ta had 6 O at 1.89 to 2.12 Å. At a charge of −3, with five unpaired electrons and 92% of the atoms' spin on one Mn, it has 6 O at 1.95 to 2.24 Å, where Ta had 6 O at 1.89 to 2.12 Å.", "Formation energy, not settled: 1.15 eV with the Fermi level in mid-gap (1.10 eV at the valence-band top and −2.57 eV at the conduction-band bottom), under the conditions of growth that favour the defect most, with chemical potentials, counted from the elements at 0 K, of −3.82 eV for Mn and −8.19 eV for Ta, in equilibrium with O₂ gas at 1000 K and 1 bar, solid LaTa₇O₁₉ from the Materials Project, solid LaTaO₄ from the Materials Project and solid MnO₂ from the Materials Project. Where the energy is below zero, the defect would form until it had moved the Fermi level. These energies put the crystal 8 meV per atom above its competing phases of other formulas, which is within the functional's error, so it is taken as level with them, which narrows the chemical potentials' range or fixes them.", "At a charge of −2 the defect can capture a hole from the valence-band top, which frees 2.67 eV. Its luminescence isn't settled, since its levels aren't, so these numbers are only for information. The atoms then move, by 2.8 amu^½ Å in mass-weighted distance, and give 1.05 eV to phonons, so the emission peaks at 1.63 eV. Of that relaxation, 0.28 eV is the correction for the cell's size, mostly for the ions' polarisation beyond it. The motion and its forces are only those within the cell. By the forces that set off that motion, the phonons' mean energy is 77 meV, and so the Huang–Rhys factor is 14. That makes the band 0.67 eV wide at half its height in the cold, and 0.70 eV at 300 K. The two states' parabolas cross 0.63 eV up, which is the classical barrier to capture without light. Any error in HSE06's gap passes into these energies.", "At a charge of −1 and −2 at least one starting structure didn't settle, or rearranged the whole cell, and is left out. It didn't settle on every site, so a lower one may have been missed. Where Mn has a partly filled d or f shell, its levels are less sure, since r²SCAN misplaces such a shell.", "The remaining notes are on the crystal's structure and ground state.", "The crystal lies 16 meV per atom above another structure of this formula, one built by analogy with a form of PrTa₃O₉, in space group P2_1/m.", "Another structure of this formula, a measured one (COD 1540895) in space group Pnma, lies 12 meV per atom below the crystal."]}, "run_times": {"this_property": ["Our DFT code, r²SCAN single point (26 atoms, 36 k-points): 16 s on 4 vCPUs (AMD EPYC).", "Our DFT code, HSE06 single point with band energies (26 atoms, 36 k-points, bands at 4 k-points): 4.8 min on 16 vCPUs (AMD EPYC).", "Our DFT code, r²SCAN single point with band energies (26 atoms, 72 k-points, bands at 4 k-points): 10 s on 16 vCPUs (AMD EPYC).", "Our DFT code, r²SCAN DFPT Γ-point phonons, permittivity and Born charges with their ground state (26 atoms, 36 k-points, further k-points of its own for the field's response): 1.9 min on 16 vCPUs (AMD EPYC).", "Our DFT code, r²SCAN DFPT Γ-point phonons with their ground state (26 atoms, 108 k-points): 2.4 min on 16 vCPUs (AMD EPYC).", "pydefect, finite-size charge corrections, 43 runs: 2 to 3 s each on 4 vCPUs (AMD EPYC), summing to 1.9 min.", "Its runs, timed or not, include those on the perfect crystal, and any on an element, but not those behind its hull of competing phases."]}}